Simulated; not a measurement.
{"subject": "Diffusion of Ta along the Σ5 (310)[001] symmetric tilt boundary of Ir (fcc)", "series": ["Solutes and the host's own atoms diffusing along the Σ5 (310)[001] symmetric tilt boundary of Ir (fcc), in which the moving element changes", "Diffusion of Ta along grain boundaries of Ir (fcc), in which the boundary changes", "Diffusion of Ta along the Σ5 (310)[001] symmetric tilt boundary of metals, in which the host changes"], "method": "Plane-wave PAW r²SCAN, at a cutoff of 570 eV, with no spin–orbit coupling, zero-point energy, tunnelling or entropy. The periodic cell has 176 sites and one defect, 9.8 Å from its images. Its size is fixed, as are the atoms at its second boundary, 13.8 Å away. The perfect crystal's cell has 108 sites, and meshes that are about as dense. A learned potential proposed the defect's forms and the hops between them, some of several atoms at once, within about 4.5 Å of the boundary. An optimiser of ours then relaxed on r²SCAN's forces the forms that might be lowest, and the forms and saddles of the lowest routes, aiming at 0.03 eV/Å, on 4 k-points and with a Gaussian smearing of 0.25 eV. Those runs had no spin. Hops in which atoms pass from site to site in a ring round the cell were left out. Each relaxed hop was traced from end to end, in steps that move no atom by more than about 1 Å, so a short one may have no points but its ends and its top. No frequencies were calculated. Each energy is a single point on 23 k-points, with a search for lower electronic states, extrapolated from a smearing of 0.15 eV. There the program solves a few k-points and interpolates to the rest, and the search's trials take a coarser mesh. The other methods are such single points on r²SCAN's deciding structures, on 23 k-points, scaled to their own volume of Ir: PBEsol (330 eV, lengths × 0.9959) and RPBE (330 eV, lengths × 1.011). Lengths, charges and moments are r²SCAN's. A route is a chain of hops that carries Ta on without end, at least partly along the named direction, and its migration barrier is its highest point over that defect's lowest form. A guest and its vacancy or extra atom travel together, within about half the cell's width, so routes on which they part are left out. Each activation energy counts from the lowest state in its own cell, so where the boundary binds the mover it can have a higher one than the crystal and still carry more. An activation energy adds the cost of forming that defect from the lowest state of Ta in the same cell, with the host's atoms taken from or given to the perfect crystal.", "known_errors": "In random cases without a gap, a second search, twice as hard and on another potential, changed the easiest direction's value by 0.03 eV on average (2% of the mean value), and by over 0.1 eV in 4 of 32, and the other direction's by 0.02 eV on average (1% of the mean value), and by over 0.1 eV in 3 of 32. In tests, mostly of metals' grain boundaries, a new search in a cell of about twice the area changed the easiest direction's value by 0.15 eV on average (8% of the mean value), and by over 0.1 eV in 7 of 12, and the other direction's by 0.13 eV on average (6% of the mean value), and by over 0.1 eV in 3 of 11. One ordered boundary or interface at 0 K isn't a real one, which is more disordered and has many routes.", "lab_check": "This sort missed its lab check, of activation energies in metals. Differences between guests in one metal were off by 0.41 eV, or 148% of their measured size. Differences between metals' self-diffusion were off by 0.50 eV, or 54% of their measured size. Most guests' measurements are of the triple product, which includes segregation, and were compared with the route's top over the guest in the perfect crystal. The median of three of our higher-energy boundaries stood for a polycrystal. Each was taken in its easiest direction, though a real polycrystal needs the harder ones too.", "clean_boundary": {"method": "r²SCAN", "crystal": "fcc", "sigma": 5, "disorientation_deg": 36.87, "energy_J_m2": 1.66, "excess_volume_A": 0.41, "work_of_separation_J_m2": 5.01, "roomiest_hole_radius_A": 2.13, "roomiest_hole_radius_in_the_bulk_A": 1.92, "repeat_in_coincidence_cells": 1, "found_by": "A search of 1,660 trials on interatomic potentials, ranked by the learned PET-MAD, varied the grains' slide, the boundary's number of atoms and its repeat, at the crystal's composition. r²SCAN relaxed the lowest candidates, and this is the lowest of those that ended soundly, or the simplest that ties with it."}, "in_the_perfect_crystal": [{"defect": "Ta on a site", "searched": {"PET-MAD": {"starts": 5, "forms": 1}, "r²SCAN": {"forms": 1}}, "forms": [{"form": "A", "Ta": {"neighbours_A": {"Ir": [2.72, 2.72, 2.72, 2.72, 2.72, 2.72, 2.72, 2.72, 2.72, 2.72, 2.72, 2.72]}, "next_atom_beyond_those_A": 3.84, "Voronoi_volume_A3": 14.2, "from_the_nearest_Ir_site_A": 0.0, "Bader_charge_e": 1.77}, "over_the_lowest_form_eV": {"r²SCAN": 0.0}}], "lowest_form_over_the_lowest_state_of_Ta_here_eV": {"r²SCAN": 0.0, "PBEsol": 0.0, "RPBE": 0.0}}, {"defect": "Ta in place of Ir, with one Ir vacancy", "searched": {"PET-MAD": {"starts": 20, "forms": 5, "paths": 15}, "r²SCAN": {"forms": 3, "paths": 2, "further_tops_looked_at": 2}}, "forms": [{"form": "A", "Ta": {"neighbours_A": {"Ir": [2.7, 2.7, 2.7, 2.7, 2.72, 2.72, 2.73, 2.74, 2.74, 2.74, 2.74, 2.78]}, "next_atom_beyond_those_A": 3.81, "Voronoi_volume_A3": 14.3, "from_the_nearest_Ir_site_A": 0.05, "Bader_charge_e": 1.78}, "emptiest_Ir_site_before_it_was_emptied": {"neighbours_A": {"Ir": [2.72, 2.72, 2.72, 2.72, 2.72, 2.72, 2.72, 2.72, 2.72, 2.72, 2.72, 2.72]}, "next_atom_beyond_those_A": 3.84, "Voronoi_volume_A3": 14.2}, "nearest_atom_to_that_site_now_A": 2.66, "Ta_to_that_A": 5.39, "over_the_lowest_form_eV": {"r²SCAN": 0.0}}, {"form": "B", "Ta": {"neighbours_A": {"Ir": [2.71, 2.71, 2.71, 2.72, 2.72, 2.72, 2.72, 2.72, 2.72, 2.72, 2.74, 2.74]}, "next_atom_beyond_those_A": 3.84, "Voronoi_volume_A3": 14.2, "from_the_nearest_Ir_site_A": 0.0, "Bader_charge_e": 1.76}, "emptiest_Ir_site_before_it_was_emptied": {"neighbours_A": {"Ir": [2.72, 2.72, 2.72, 2.72, 2.72, 2.72, 2.72, 2.72, 2.72, 2.72, 2.72, 2.72]}, "next_atom_beyond_those_A": 3.84, "Voronoi_volume_A3": 14.2}, "nearest_atom_to_that_site_now_A": 2.67, "Ta_to_that_A": 4.71, "over_the_lowest_form_eV": {"r²SCAN": 0.24}}, {"form": "C", "Ta": {"neighbours_A": {"Ir": [2.67, 2.67, 2.67, 2.67, 2.71, 2.71, 2.76, 2.76, 2.76, 2.76, 2.78]}, "next_atom_beyond_those_A": 3.74, "Voronoi_volume_A3": 15.4, "from_the_nearest_Ir_site_A": 0.09, "Bader_charge_e": 1.77}, "emptiest_Ir_site_before_it_was_emptied": {"neighbours_A": {"Ir": [2.72, 2.72, 2.72, 2.72, 2.72, 2.72, 2.72, 2.72, 2.72, 2.72, 2.72, 2.72]}, "next_atom_beyond_those_A": 3.84, "Voronoi_volume_A3": 14.2}, "nearest_atom_to_that_site_now_A": 2.63, "Ta_to_that_A": 2.63, "over_the_lowest_form_eV": {"r²SCAN": 0.24}}], "lowest_form_over_the_lowest_state_of_Ta_here_eV": {"r²SCAN": 1.54, "PBEsol": 1.79, "RPBE": 1.46}, "main_hops": [{"hop": 1, "between_forms": ["C", "C"], "atoms_that_move_A": [["Ta", 2.54]], "Ta_at_the_top": {"neighbours_A": {"Ir": [2.49, 2.49, 2.49, 2.49, 2.95, 2.95, 2.95, 2.95]}, "next_atom_beyond_those_A": 3.58, "Voronoi_volume_A3": 17.9, "Bader_charge_e": 1.77}, "top_over_its_two_ends_eV": {"r²SCAN": [2.39, 2.39]}, "top_over_the_lowest_form_eV": {"r²SCAN": 2.62}}, {"hop": 2, "between_forms": ["C", "B"], "atoms_that_move_A": [["Ir", 2.66]], "Ir_at_the_top": {"neighbours_A": {"Ir": [2.49, 2.49, 2.49, 2.5, 2.86, 2.91, 2.91, 2.96]}, "next_atom_beyond_those_A": 3.53, "Voronoi_volume_A3": 17.8, "Bader_charge_e": 0.06}, "top_over_its_two_ends_eV": {"r²SCAN": [2.6, 2.6]}, "top_over_the_lowest_form_eV": {"r²SCAN": 2.84}}], "lowest_route_in_any_direction": {"hops_in_a_repeat": 7, "repeat_A": 2.72, "highest_hop": 2, "migration_barrier_eV": {"r²SCAN": 2.84, "PBEsol": 2.95, "RPBE": 2.65}}}, {"defect": "Ta as an interstitial, or on a site beside an interstitial Ir atom", "not_calculated": "The learned potential put this defect's forms, and any routes that it found, over 1 eV above another's."}], "at_the_boundary": [{"defect": "Ta on a site", "searched": {"PET-MAD": {"starts": 23, "forms": 7}, "r²SCAN": {"forms": 2}}, "forms": [{"form": "A", "Ta": {"height_A": 3.44, "neighbours_A": {"Ir": [2.64, 2.65, 2.7, 2.71, 2.71, 2.71, 2.74, 2.74, 2.77, 2.78, 2.78, 2.8]}, "next_atom_beyond_those_A": 3.81, "Voronoi_volume_A3": 14.3, "from_the_nearest_Ir_site_A": 0.1, "Bader_charge_e": 1.79}, "over_the_lowest_form_eV": {"r²SCAN": 0.0}}], "lowest_form_over_the_lowest_state_of_Ta_here_eV": {"r²SCAN": 0.0, "PBEsol": 0.0, "RPBE": 0.0}}, {"defect": "Ta in place of Ir, with one Ir vacancy", "searched": {"PET-MAD": {"starts": 169, "forms": 197, "paths": 860}, "r²SCAN": {"forms": 35, "paths": 23, "further_tops_looked_at": 11}}, "forms": [{"form": "A", "Ta": {"height_A": 3.43, "neighbours_A": {"Ir": [2.64, 2.64, 2.7, 2.7, 2.72, 2.72, 2.73, 2.73, 2.79, 2.79, 2.79, 2.8]}, "next_atom_beyond_those_A": 3.84, "Voronoi_volume_A3": 14.3, "from_the_nearest_Ir_site_A": 0.11, "Bader_charge_e": 1.81}, "emptiest_Ir_site_before_it_was_emptied": {"height_A": 1.09, "neighbours_A": {"Ir": [2.72, 2.72, 2.72, 2.74, 2.74, 2.74, 2.77, 2.77, 2.78, 2.78]}, "next_atom_beyond_those_A": 3.46, "Voronoi_volume_A3": 16.6}, "nearest_atom_to_that_site_now_A": 2.69, "Ta_to_that_A": 5.39, "over_the_lowest_form_eV": {"r²SCAN": 0.0}}, {"form": "B", "Ta": {"height_A": 0.7, "neighbours_A": {"Ir": [2.68, 2.69, 2.75, 2.78, 2.79, 2.88, 2.91, 3.0, 3.08, 3.12, 3.18, 3.2, 3.22, 3.23]}, "next_atom_beyond_those_A": 3.83, "Voronoi_volume_A3": 17.4, "from_the_nearest_Ir_site_A": 0.49, "Bader_charge_e": 1.77}, "emptiest_Ir_site_before_it_was_emptied": {"height_A": 4.19, "neighbours_A": {"Ir": [2.68, 2.7, 2.7, 2.7, 2.7, 2.7, 2.71, 2.72, 2.72, 2.73, 2.75, 2.75]}, "next_atom_beyond_those_A": 3.76, "Voronoi_volume_A3": 14.1}, "nearest_atom_to_that_site_now_A": 2.58, "Ta_to_that_A": 5.2, "over_the_lowest_form_eV": {"r²SCAN": 0.1}}, {"form": "C", "Ta": {"height_A": 0.87, "neighbours_A": {"Ir": [2.69, 2.74, 2.76, 2.77, 2.8, 2.8, 2.85, 2.85, 2.86]}, "next_atom_beyond_those_A": 3.16, "Voronoi_volume_A3": 17.8, "from_the_nearest_Ir_site_A": 0.24, "Bader_charge_e": 1.75}, "emptiest_Ir_site_before_it_was_emptied": {"height_A": 1.81, "neighbours_A": {"Ir": [2.5, 2.64, 2.65, 2.65, 2.67, 2.68, 2.71, 2.71, 2.74, 2.74]}, "next_atom_beyond_those_A": 3.69, "Voronoi_volume_A3": 14.9}, "nearest_atom_to_that_site_now_A": 2.3, "Ta_to_that_A": 2.81, "over_the_lowest_form_eV": {"r²SCAN": 0.45}}, {"form": "D", "Ta": {"height_A": 0.72, "neighbours_A": {"Ir": [2.68, 2.7, 2.77, 2.81, 2.82, 2.86, 2.99, 2.99, 2.99, 3.0, 3.25]}, "next_atom_beyond_those_A": 3.45, "Voronoi_volume_A3": 18.3, "from_the_nearest_Ir_site_A": 0.4, "Bader_charge_e": 1.76}, "emptiest_Ir_site_before_it_was_emptied": {"height_A": 0.59, "neighbours_A": {"Ir": [2.5, 2.63, 2.63, 2.64, 2.66, 2.77, 2.77, 2.78, 2.78]}, "next_atom_beyond_those_A": 3.26, "Voronoi_volume_A3": 15.4}, "nearest_atom_to_that_site_now_A": 2.32, "Ta_to_that_A": 2.51, "over_the_lowest_form_eV": {"r²SCAN": 0.71}}, {"form": "E", "Ta": {"height_A": 1.7, "neighbours_A": {"Ir": [2.48, 2.65, 2.66, 2.71, 2.71, 2.74, 2.74, 2.75, 2.75]}, "next_atom_beyond_those_A": 3.5, "Voronoi_volume_A3": 16.9, "from_the_nearest_Ir_site_A": 0.12, "Bader_charge_e": 1.74}, "emptiest_Ir_site_before_it_was_emptied": {"height_A": 1.09, "neighbours_A": {"Ir": [2.72, 2.72, 2.72, 2.74, 2.74, 2.74, 2.77, 2.77, 2.78, 2.78]}, "next_atom_beyond_those_A": 3.46, "Voronoi_volume_A3": 16.6}, "nearest_atom_to_that_site_now_A": 2.65, "Ta_to_that_A": 2.69, "over_the_lowest_form_eV": {"r²SCAN": 0.84}}, {"form": "F", "Ta": {"height_A": 0.53, "neighbours_A": {"Ir": [2.48, 2.65, 2.65, 2.7, 2.72, 2.72, 2.74, 2.82]}, "next_atom_beyond_those_A": 3.11, "Voronoi_volume_A3": 17.7, "from_the_nearest_Ir_site_A": 0.1, "Bader_charge_e": 1.71}, "emptiest_Ir_site_before_it_was_emptied": {"height_A": 1.09, "neighbours_A": {"Ir": [2.72, 2.72, 2.72, 2.74, 2.74, 2.74, 2.77, 2.77, 2.78, 2.78]}, "next_atom_beyond_those_A": 3.46, "Voronoi_volume_A3": 16.6}, "nearest_atom_to_that_site_now_A": 2.69, "Ta_to_that_A": 2.78, "over_the_lowest_form_eV": {"r²SCAN": 0.98}}, {"form": "G", "Ta": {"height_A": 0.54, "neighbours_A": {"Ir": [2.48, 2.65, 2.68, 2.7, 2.7, 2.73, 2.74, 2.77, 2.78, 3.12, 3.26]}, "next_atom_beyond_those_A": 3.79, "Voronoi_volume_A3": 15.4, "from_the_nearest_Ir_site_A": 0.08, "Bader_charge_e": 1.71}, "emptiest_Ir_site_before_it_was_emptied": {"height_A": 0.59, "neighbours_A": {"Ir": [2.5, 2.63, 2.63, 2.64, 2.66, 2.77, 2.77, 2.78, 2.78]}, "next_atom_beyond_those_A": 3.26, "Voronoi_volume_A3": 15.4}, "nearest_atom_to_that_site_now_A": 1.89, "Ta_to_that_A": 3.88, "host_atoms_well_off_their_sites": 1, "over_the_lowest_form_eV": {"r²SCAN": 1.77}}], "lowest_form_over_the_lowest_state_of_Ta_here_eV": {"r²SCAN": 1.36, "PBEsol": 1.62, "RPBE": 1.23}, "main_hops": [{"hop": 1, "between_forms": ["one that isn't listed", "E"], "atoms_that_move_A": [["Ir", 2.01]], "Ir_at_the_top": {"height_A": 0.56, "neighbours_A": {"Ir": [2.5, 2.55, 2.58, 2.68, 2.73, 2.87, 3.04]}, "next_atom_beyond_those_A": 3.24, "Voronoi_volume_A3": 19.1, "Bader_charge_e": -0.03}, "top_over_the_lowest_form_eV": {"r²SCAN": 1.84}}, {"hop": 2, "between_forms": ["C", "E"], "atoms_that_move_A": [["Ta", 2.77]], "Ta_at_the_top": {"height_A": 1.33, "neighbours_A": {"Ir": [2.41, 2.53, 2.59, 2.75, 2.77, 2.79, 2.88]}, "next_atom_beyond_those_A": 3.32, "Voronoi_volume_A3": 18.6, "Bader_charge_e": 1.72}, "top_over_its_two_ends_eV": {"r²SCAN": [1.42, 1.02]}, "top_over_the_lowest_form_eV": {"r²SCAN": 1.86}}, {"hop": 3, "between_forms": ["D", "F"], "atoms_that_move_A": [["Ta", 2.51]], "Ta_at_the_top": {"height_A": 0.08, "neighbours_A": {"Ir": [2.45, 2.58, 2.63, 2.68, 2.82, 2.9]}, "next_atom_beyond_those_A": 3.16, "Voronoi_volume_A3": 19.4, "Bader_charge_e": 1.73}, "top_over_its_two_ends_eV": {"r²SCAN": [1.22, 0.95]}, "top_over_the_lowest_form_eV": {"r²SCAN": 1.93}}, {"hop": 4, "between_forms": ["one that isn't listed", "one that isn't listed"], "atoms_that_move_A": [["Ir", 1.91]], "Ir_at_the_top": {"height_A": 0.53, "neighbours_A": {"Ir": [2.48, 2.55, 2.6, 2.69, 2.71, 3.04], "Ta": [2.89]}, "next_atom_beyond_those_A": 3.31, "Voronoi_volume_A3": 19.1, "Bader_charge_e": -0.12}, "top_over_the_lowest_form_eV": {"r²SCAN": 2.1}}, {"hop": 5, "between_forms": ["G", "F"], "atoms_that_move_A": [["Ir", 1.93]], "Ir_at_the_top": {"height_A": 0.15, "neighbours_A": {"Ir": [2.42, 2.53, 2.56, 2.72, 2.82, 2.97], "Ta": [3.06]}, "next_atom_beyond_those_A": 3.34, "Voronoi_volume_A3": 19.5, "Bader_charge_e": -0.08}, "top_over_its_two_ends_eV": {"r²SCAN": [0.45, 1.23]}, "top_over_the_lowest_form_eV": {"r²SCAN": 2.21}}], "lowest_route_along_[001]": {"hops_in_a_repeat": 10, "repeat_A": {"[001]": 3.85, "[1-30]": 0.0}, "highest_hop": 2, "migration_barrier_eV": {"r²SCAN": 1.86, "PBEsol": 1.79, "RPBE": 1.76}}, "lowest_route_along_[1-30]": {"hops_in_a_repeat": 14, "repeat_A": {"[001]": 0.0, "[1-30]": 6.08}, "highest_hop": 5, "migration_barrier_eV": {"r²SCAN": 2.21, "PBEsol": 2.08, "RPBE": 2.03}}}, {"defect": "Ta as an interstitial, or on a site beside an interstitial Ir atom", "searched": {"PET-MAD": {"starts": 137, "forms": 98, "paths": 1657}, "r²SCAN": {"forms": 18, "paths": 19, "further_tops_looked_at": 30}}, "forms": [{"form": "A", "Ta": {"height_A": 2.61, "neighbours_A": {"Ir": [2.74, 2.74, 2.77, 2.79, 2.79, 2.8, 2.81, 2.92, 2.94, 2.94, 3.03, 3.28, 3.28]}, "next_atom_beyond_those_A": 3.78, "Voronoi_volume_A3": 17.0, "from_the_nearest_Ir_site_A": 0.36, "Bader_charge_e": 1.81}, "Ir_atom_farthest_off_a_site": {"height_A": 1.19, "neighbours_A": {"Ir": [2.48, 2.54, 2.55, 2.6, 2.62, 2.71, 2.79, 2.8], "Ta": [2.81]}, "next_atom_beyond_those_A": 3.14, "Voronoi_volume_A3": 15.1, "from_the_nearest_Ir_site_A": 1.51}, "Ta_to_that_A": 2.81, "host_atoms_well_off_their_sites": 4, "over_the_lowest_form_eV": {"r²SCAN": 0.0}}, {"form": "B", "Ta": {"height_A": 1.25, "neighbours_A": {"Ir": [2.38, 2.58, 2.58, 2.59, 2.72, 2.72, 2.84, 2.85, 2.87]}, "next_atom_beyond_those_A": 3.19, "Voronoi_volume_A3": 15.4, "from_the_nearest_Ir_site_A": 0.32, "Bader_charge_e": 1.74}, "Ir_atom_farthest_off_a_site": {"height_A": 0.65, "neighbours_A": {"Ta": [2.38], "Ir": [2.47, 2.47, 2.54, 2.6, 2.6, 2.63]}, "next_atom_beyond_those_A": 2.98, "Voronoi_volume_A3": 14.1, "from_the_nearest_Ir_site_A": 1.93}, "Ta_to_that_A": 2.38, "host_atoms_well_off_their_sites": 2, "over_the_lowest_form_eV": {"r²SCAN": 0.8}}, {"form": "C", "Ta": {"height_A": 1.25, "neighbours_A": {"Ir": [2.53, 2.55, 2.58, 2.59, 2.66, 2.67, 2.87, 2.87, 2.88, 3.12]}, "next_atom_beyond_those_A": 3.5, "Voronoi_volume_A3": 15.6, "from_the_nearest_Ir_site_A": 1.52, "Bader_charge_e": 1.73}, "host_atoms_well_off_their_sites": 3, "over_the_lowest_form_eV": {"r²SCAN": 0.8}}, {"form": "D", "Ta": {"height_A": 1.62, "neighbours_A": {"Ir": [2.49, 2.54, 2.55, 2.59, 2.62, 2.62, 2.81, 2.83, 2.9]}, "next_atom_beyond_those_A": 3.18, "Voronoi_volume_A3": 14.9, "from_the_nearest_Ir_site_A": 0.47, "Bader_charge_e": 1.75}, "Ir_atom_farthest_off_a_site": {"height_A": 0.25, "neighbours_A": {"Ir": [2.4, 2.54, 2.55, 2.57, 2.59, 2.59, 2.59, 2.74, 2.79, 3.03]}, "next_atom_beyond_those_A": 3.51, "Voronoi_volume_A3": 13.9, "from_the_nearest_Ir_site_A": 1.57}, "Ta_to_that_A": 4.1, "host_atoms_well_off_their_sites": 2, "over_the_lowest_form_eV": {"r²SCAN": 0.89}}, {"form": "E", "Ta": {"height_A": 1.17, "neighbours_A": {"Ir": [2.47, 2.47, 2.47, 2.55, 2.71, 2.73, 2.73, 2.78, 3.1, 3.11]}, "next_atom_beyond_those_A": 3.53, "Voronoi_volume_A3": 14.8, "from_the_nearest_Ir_site_A": 1.3, "Bader_charge_e": 1.7}, "Ir_atom_farthest_off_a_site": {"height_A": 0.17, "neighbours_A": {"Ta": [2.47], "Ir": [2.55, 2.55, 2.61, 2.62, 2.62, 2.63, 2.78, 2.78, 2.96]}, "next_atom_beyond_those_A": 3.56, "Voronoi_volume_A3": 14.4, "from_the_nearest_Ir_site_A": 1.48}, "Ta_to_that_A": 2.47, "host_atoms_well_off_their_sites": 1, "over_the_lowest_form_eV": {"r²SCAN": 1.1}}], "lowest_form_over_the_lowest_state_of_Ta_here_eV": {"r²SCAN": 1.44, "PBEsol": 1.4, "RPBE": 1.29}, "main_hops": [{"hop": 1, "between_forms": ["D", "one that isn't listed"], "atoms_that_move_A": [["Ir", 1.2]], "Ir_at_the_top": {"height_A": 0.51, "neighbours_A": {"Ir": [2.58, 2.59, 2.61, 2.71, 2.85, 2.86, 2.96, 2.98, 3.02, 3.07, 3.11, 3.12]}, "next_atom_beyond_those_A": 3.27, "Voronoi_volume_A3": 16.4, "Bader_charge_e": 0.01}, "top_over_the_lowest_form_eV": {"r²SCAN": 1.2}}, {"hop": 2, "between_forms": ["C", "D"], "atoms_that_move_A": [["Ir", 1.33], ["Ta", 1.19]], "Ta_at_the_top": {"height_A": 1.36, "neighbours_A": {"Ir": [2.5, 2.52, 2.58, 2.58, 2.59, 2.7, 2.82, 2.86, 2.88]}, "next_atom_beyond_those_A": 3.25, "Voronoi_volume_A3": 15.2, "Bader_charge_e": 1.73}, "top_over_its_two_ends_eV": {"r²SCAN": [0.41, 0.32]}, "top_over_the_lowest_form_eV": {"r²SCAN": 1.21}}, {"hop": 3, "between_forms": ["E", "C"], "atoms_that_move_A": [["Ir", 1.3], ["Ir", 1.09]], "Ir_at_the_top": {"height_A": 0.56, "neighbours_A": {"Ir": [2.55, 2.62, 2.66, 2.69, 2.74, 2.75, 2.94, 3.05, 3.06, 3.09, 3.18, 3.23]}, "next_atom_beyond_those_A": 3.25, "Voronoi_volume_A3": 16.4, "Bader_charge_e": 0.04}, "top_over_its_two_ends_eV": {"r²SCAN": [0.18, 0.49]}, "top_over_the_lowest_form_eV": {"r²SCAN": 1.28}}, {"hop": 4, "between_forms": ["E", "B"], "atoms_that_move_A": [["Ir", 1.25], ["Ta", 1.02]], "Ta_at_the_top": {"height_A": 1.31, "neighbours_A": {"Ir": [2.36, 2.51, 2.51, 2.51, 2.74, 2.74, 2.83, 2.83]}, "next_atom_beyond_those_A": 3.15, "Voronoi_volume_A3": 15.2, "Bader_charge_e": 1.73}, "top_over_its_two_ends_eV": {"r²SCAN": [0.21, 0.52]}, "top_over_the_lowest_form_eV": {"r²SCAN": 1.31}}, {"hop": 5, "between_forms": ["one that isn't listed", "one that isn't listed"], "atoms_that_move_A": [["Ir", 1.71], ["Ta", 1.1]], "Ta_at_the_top": {"height_A": 0.11, "neighbours_A": {"Ir": [2.51, 2.56, 2.56, 2.74, 2.78, 2.78, 2.81, 2.88, 2.92, 2.92]}, "next_atom_beyond_those_A": 3.42, "Voronoi_volume_A3": 16.1, "Bader_charge_e": 1.75}, "top_over_the_lowest_form_eV": {"r²SCAN": 1.34}}], "lowest_route_along_[001]": {"hops_in_a_repeat": 10, "repeat_A": {"[001]": 3.85, "[1-30]": 0.0}, "highest_hop": 3, "migration_barrier_eV": {"r²SCAN": 1.28, "PBEsol": 1.32, "RPBE": 1.19}}, "lowest_route_along_[1-30]": {"hops_in_a_repeat": 18, "repeat_A": {"[001]": 0.0, "[1-30]": 6.08}, "highest_hop": 5, "migration_barrier_eV": {"r²SCAN": 1.34, "PBEsol": 1.45, "RPBE": 1.23}}}], "result": {"in the perfect crystal": {"carried_in_r²SCAN_by": "Ta in place of Ir, with one Ir vacancy", "activation_energy_eV": {"r²SCAN": 4.38, "PBEsol": 4.73, "RPBE": 4.11}}, "along [001]": {"carried_in_r²SCAN_by": "Ta as an interstitial, or on a site beside an interstitial Ir atom", "activation_energy_eV": {"r²SCAN": 2.73, "PBEsol": 2.72, "RPBE": 2.48}}, "along [1-30]": {"carried_in_r²SCAN_by": "Ta as an interstitial, or on a site beside an interstitial Ir atom", "activation_energy_eV": {"r²SCAN": 2.78, "PBEsol": 2.85, "RPBE": 2.52}}, "segregation_energy_eV_negative_if_bound": {"r²SCAN": -0.34, "PBEsol": -0.33, "RPBE": -0.31}, "easiest_top_over_the_lowest_state_in_the_perfect_crystal_eV": {"r²SCAN": 2.38, "PBEsol": 2.39, "RPBE": 2.17}, "easiest_direction_less_the_perfect_crystal_eV": {"r²SCAN": -1.65, "PBEsol": -2.01, "RPBE": -1.63}, "agreement": "The methods agree on the sign. In r²SCAN, PBEsol and RPBE the activation energy is lower along the boundary. They span 0.38 eV, or 19% of the largest.", "with_the_segregation_energy_counted": {"about": "That difference plus the segregation energy is the change in the activation energy of the flux of Ta, while it's dilute and in equilibrium with the perfect crystal. A strongly bound one soon fills its sites, and then gains less.", "easiest_direction_less_the_perfect_crystal_eV": {"r²SCAN": -2.0, "PBEsol": -2.34, "RPBE": -1.94}, "agreement": "The methods agree on the sign. In r²SCAN, PBEsol and RPBE that flux has a lower activation energy along the boundary. They span 0.40 eV, or 17% of the largest."}, "log10_rates": {"about": "The common logarithm of (kT/h) exp(−E/kT), per second, with that activation energy as E. The prefactor is assumed, and entropies and correlation are left out, so it may be off by a few powers of ten.", "at_100_C": {"easiest direction": {"r²SCAN": -24.0, "PBEsol": -23.8, "RPBE": -20.6, "spread": 3.4}, "perfect crystal": {"r²SCAN": -46.3, "PBEsol": -51.0, "RPBE": -42.6, "spread": 8.4}}, "at_400_C": {"easiest direction": {"r²SCAN": -7.3, "PBEsol": -7.2, "RPBE": -5.4, "spread": 1.9}, "perfect crystal": {"r²SCAN": -19.6, "PBEsol": -22.3, "RPBE": -17.6, "spread": 4.7}}}}, "structures": {"of": "Ta as an interstitial, or on a site beside an interstitial Ir atom, at the boundary, relaxed in r²SCAN", "cell_A": [[7.69, 6.0794, 0.0], [-7.69, 6.0794, 0.0], [0.0, 0.0, 27.5599]], "boundary_at_z_A": 13.78, "symbols": "Ir Ir Ir Ir Ir Ir Ir Ir Ir Ir Ir Ir Ir Ir Ir Ir Ir Ir Ir Ir Ir Ir Ir Ir Ir Ir Ir Ir Ir Ir Ir Ir Ir Ir Ir Ir Ir Ir Ir Ir Ir Ir Ir Ir Ir Ir Ir Ir Ir Ir Ir Ir Ir Ir Ir Ir Ir Ir Ir Ir Ir Ir Ir Ir Ir Ir Ir Ir Ir Ir Ir Ir Ir Ir Ir Ir Ir Ir Ir Ir Ir Ir Ir Ir Ir Ir Ir Ir Ir Ir Ir Ir Ir Ir Ir Ir Ir Ir Ir Ir Ir Ir Ir Ir Ir Ir Ir Ir Ir Ir Ir Ir Ir Ir Ir Ir Ir Ir Ir Ir Ir Ir Ir Ir Ir Ir Ir Ir Ir Ir Ir Ir Ir Ir Ir Ir Ir Ir Ir Ir Ir Ir Ir Ir Ir Ir Ir Ir Ir Ir Ir Ir Ir Ir Ir Ir Ir Ir Ir Ir Ir Ir Ir Ir Ir Ir Ir Ir Ir Ir Ir Ir Ir Ir Ir Ir Ta", "lowest_form_A": [[-0.96, 8.61, 0.59], [-2.88, 6.67, 1.09], [-0.96, 10.94, 1.81], [-0.96, 7.9, 25.75], [-2.88, 9.71, 26.47], [-0.96, 11.64, 26.97], [2.88, 2.53, 0.59], [0.96, 0.59, 1.09], [2.88, 4.87, 1.81], [2.88, 1.83, 25.75], [0.96, 3.63, 26.47], [2.88, 5.57, 26.97], [2.88, 8.61, 0.59], [0.96, 6.67, 1.09], [2.88, 10.94, 1.81], [2.88, 7.9, 25.75], [0.96, 9.71, 26.47], [2.88, 11.64, 26.97], [6.73, 8.61, 0.59], [4.81, 6.67, 1.09], [6.73, 10.94, 1.81], [6.73, 7.9, 25.75], [4.81, 9.71, 26.47], [6.73, 11.64, 26.97], [-2.88, 9.1, 2.3], [-0.96, 7.3, 2.9], [-2.88, 11.53, 3.53], [-0.96, 9.71, 4.16], [-2.89, 7.9, 4.73], [-0.96, 12.15, 5.34], [-2.88, 10.33, 5.95], [-0.97, 8.5, 6.55], [-2.89, 6.69, 7.14], [-0.95, 10.94, 7.78], [-2.88, 9.11, 8.37], [-0.98, 7.29, 8.95], [-2.84, 11.56, 9.54], [-0.97, 9.7, 10.18], [-2.91, 7.85, 10.83], [-0.98, 6.13, 11.31], [-2.84, 10.27, 11.92], [-0.97, 8.48, 12.64], [-2.76, 6.46, 13.18], [-2.83, 9.67, 14.38], [-0.97, 11.52, 14.92], [-2.87, 7.3, 15.57], [-0.95, 9.1, 16.13], [-2.89, 10.94, 16.75], [-0.96, 6.69, 17.36], [-2.86, 8.51, 18.0], [-0.96, 10.32, 18.56], [-2.87, 6.07, 19.18], [-0.96, 7.89, 19.79], [-2.88, 9.73, 20.41], [-0.96, 11.53, 20.97], [-2.89, 7.29, 21.6], [-0.96, 9.11, 22.22], [-2.88, 10.94, 22.82], [-0.96, 6.68, 23.4], [-2.88, 8.49, 24.03], [-0.96, 10.34, 24.66], [-2.88, 12.14, 25.26], [0.96, 3.02, 2.31], [2.88, 1.22, 2.9], [0.96, 5.45, 3.54], [2.88, 3.64, 4.18], [0.96, 1.82, 4.74], [2.89, 6.08, 5.34], [0.96, 4.26, 5.95], [2.87, 2.41, 6.59], [0.96, 0.61, 7.17], [2.89, 4.85, 7.75], [0.96, 3.02, 8.44], [2.84, 1.22, 9.06], [0.96, 5.44, 9.52], [2.9, 3.65, 10.14], [-0.39, 4.02, 12.59], [2.88, 0.01, 11.44], [2.31, 4.02, 12.59], [2.89, 1.8, 13.81], [0.96, 0.17, 13.24], [0.96, 3.57, 14.62], [2.87, 5.49, 14.9], [0.96, 1.18, 15.62], [2.94, 3.06, 16.18], [0.96, 4.87, 16.81], [2.89, 0.61, 17.36], [0.96, 2.44, 18.01], [2.88, 4.25, 18.59], [0.96, -0.0, 19.16], [2.89, 1.81, 19.78], [0.96, 3.65, 20.41], [2.88, 5.46, 21.0], [0.96, 1.21, 21.6], [2.88, 3.03, 22.22], [0.96, 4.86, 22.82], [2.88, 0.59, 23.38], [0.96, 2.41, 24.03], [2.89, 4.26, 24.66], [0.96, 6.06, 25.26], [0.96, 9.1, 2.3], [2.88, 7.3, 2.9], [0.96, 11.53, 3.52], [2.88, 9.71, 4.16], [0.96, 7.9, 4.74], [2.88, 12.15, 5.34], [0.96, 10.34, 5.95], [2.89, 8.5, 6.55], [0.96, 6.7, 7.16], [2.87, 10.94, 7.78], [0.96, 9.11, 8.37], [2.9, 7.28, 8.95], [0.96, 11.58, 9.61], [2.88, 9.7, 10.18], [0.96, 7.82, 10.8], [2.9, 6.13, 11.31], [0.95, 10.22, 11.88], [2.88, 8.48, 12.64], [0.96, 6.41, 13.12], [0.96, 9.61, 14.35], [2.88, 11.52, 14.93], [0.96, 7.28, 15.56], [2.87, 9.1, 16.13], [0.96, 10.9, 16.73], [2.87, 6.69, 17.36], [0.96, 8.5, 17.97], [2.88, 10.32, 18.56], [0.96, 6.08, 19.2], [2.88, 7.89, 19.79], [0.96, 9.73, 20.4], [2.88, 11.53, 20.97], [0.96, 7.3, 21.62], [2.88, 9.11, 22.22], [0.96, 10.94, 22.82], [2.88, 6.68, 23.4], [0.96, 8.49, 24.04], [2.88, 10.34, 24.66], [0.96, 12.14, 25.25], [4.81, 9.1, 2.3], [6.73, 7.3, 2.9], [4.8, 11.53, 3.53], [6.73, 9.72, 4.17], [4.81, 7.9, 4.73], [6.72, 12.16, 5.34], [4.8, 10.33, 5.95], [6.74, 8.49, 6.59], [4.81, 6.69, 7.14], [6.72, 10.93, 7.75], [4.8, 9.11, 8.37], [6.76, 7.3, 9.06], [4.76, 11.56, 9.54], [6.71, 9.73, 10.14], [4.83, 7.85, 10.83], [6.73, 6.09, 11.44], [4.76, 10.27, 11.92], [6.72, 7.88, 13.81], [4.68, 6.46, 13.18], [4.74, 9.67, 14.38], [6.73, 11.56, 14.9], [4.78, 7.3, 15.57], [6.66, 9.14, 16.18], [4.8, 10.94, 16.75], [6.72, 6.69, 17.36], [4.78, 8.51, 18.01], [6.72, 10.33, 18.59], [4.79, 6.07, 19.18], [6.72, 7.89, 19.78], [4.8, 9.74, 20.41], [6.73, 11.54, 21.0], [4.81, 7.29, 21.6], [6.73, 9.11, 22.22], [4.81, 10.94, 22.82], [6.73, 6.67, 23.38], [4.81, 8.49, 24.03], [6.73, 10.34, 24.66], [4.8, 12.14, 25.25], [0.96, 2.02, 11.17]], "top_of_the_easiest_route_A": [[-0.96, 8.61, 0.59], [-2.88, 6.67, 1.09], [-0.96, 10.94, 1.81], [-0.96, 7.9, 25.75], [-2.88, 9.71, 26.47], [-0.96, 11.64, 26.97], [2.88, 2.53, 0.59], [0.96, 0.59, 1.09], [2.88, 4.87, 1.81], [2.88, 1.83, 25.75], [0.96, 3.63, 26.47], [2.88, 5.57, 26.97], [2.88, 8.61, 0.59], [0.96, 6.67, 1.09], [2.88, 10.94, 1.81], [2.88, 7.9, 25.75], [0.96, 9.71, 26.47], [2.88, 11.64, 26.97], [6.73, 8.61, 0.59], [4.81, 6.67, 1.09], [6.73, 10.94, 1.81], [6.73, 7.9, 25.75], [4.81, 9.71, 26.47], [6.73, 11.64, 26.97], [-2.88, 9.1, 2.3], [-0.96, 7.31, 2.9], [-2.88, 11.53, 3.53], [-0.96, 9.72, 4.17], [-2.88, 7.91, 4.73], [-0.96, 12.15, 5.34], [-2.88, 10.34, 5.95], [-0.94, 8.5, 6.58], [-2.86, 6.71, 7.15], [-0.96, 10.94, 7.76], [-2.9, 9.12, 8.37], [-0.94, 7.3, 9.01], [-2.9, 11.56, 9.57], [-1.01, 9.73, 10.1], [-2.81, 7.88, 10.89], [-0.93, 6.12, 11.42], [-2.87, 10.29, 11.96], [-1.04, 8.19, 13.22], [-2.98, 6.44, 13.2], [-2.97, 9.64, 14.4], [-0.97, 11.53, 14.88], [-2.93, 7.27, 15.59], [-1.06, 9.1, 16.17], [-2.9, 10.92, 16.73], [-0.99, 6.68, 17.35], [-2.91, 8.5, 18.0], [-0.98, 10.32, 18.58], [-2.91, 6.06, 19.18], [-0.98, 7.88, 19.78], [-2.9, 9.73, 20.41], [-0.97, 11.52, 20.99], [-2.89, 7.29, 21.61], [-0.97, 9.11, 22.22], [-2.89, 10.94, 22.82], [-0.97, 6.67, 23.39], [-2.89, 8.49, 24.03], [-0.96, 10.34, 24.66], [-2.89, 12.14, 25.25], [0.96, 3.02, 2.31], [2.89, 1.22, 2.9], [0.96, 5.46, 3.52], [2.89, 3.64, 4.16], [0.96, 1.82, 4.74], [2.89, 6.08, 5.34], [0.97, 4.26, 5.95], [2.89, 2.42, 6.54], [0.96, 0.62, 7.17], [2.88, 4.86, 7.78], [1.0, 3.05, 8.37], [2.91, 1.23, 8.95], [0.98, 5.51, 9.6], [2.91, 3.64, 10.21], [0.98, 1.78, 10.8], [2.9, 0.12, 11.33], [0.98, 4.17, 11.91], [2.9, 2.43, 12.66], [0.97, 0.44, 13.14], [0.94, 3.52, 14.36], [2.85, 5.37, 14.93], [0.95, 1.18, 15.58], [2.85, 3.01, 16.14], [0.94, 4.82, 16.73], [2.86, 0.61, 17.38], [0.94, 2.41, 17.99], [2.87, 4.23, 18.57], [0.96, -0.01, 19.2], [2.87, 1.81, 19.8], [0.95, 3.65, 20.4], [2.87, 5.44, 20.97], [0.95, 1.21, 21.62], [2.88, 3.02, 22.22], [0.96, 4.86, 22.82], [2.88, 0.59, 23.4], [0.96, 2.41, 24.04], [2.88, 4.26, 24.65], [0.96, 6.05, 25.25], [0.96, 9.1, 2.31], [2.89, 7.3, 2.91], [0.96, 11.53, 3.53], [2.89, 9.72, 4.18], [0.97, 7.91, 4.74], [2.9, 12.16, 5.33], [0.97, 10.34, 5.96], [2.89, 8.5, 6.59], [0.97, 6.7, 7.16], [2.9, 10.96, 7.74], [0.98, 9.13, 8.42], [2.88, 7.3, 9.05], [0.97, 11.52, 9.6], [2.92, 9.73, 10.1], [1.02, 7.98, 10.98], [2.9, 6.07, 11.47], [0.15, 10.23, 12.26], [2.87, 7.83, 13.88], [0.88, 6.34, 13.22], [0.89, 9.61, 14.57], [2.84, 11.54, 14.89], [0.94, 7.24, 15.62], [2.9, 9.14, 16.18], [0.94, 10.94, 16.78], [2.87, 6.68, 17.36], [0.94, 8.5, 18.0], [2.87, 10.31, 18.59], [0.94, 6.07, 19.16], [2.87, 7.88, 19.78], [0.95, 9.73, 20.41], [2.87, 11.53, 21.0], [0.95, 7.28, 21.6], [2.88, 9.1, 22.22], [0.96, 10.94, 22.82], [2.88, 6.67, 23.38], [0.96, 8.48, 24.03], [2.88, 10.34, 24.66], [0.96, 12.14, 25.26], [4.81, 9.1, 2.31], [6.73, 7.3, 2.9], [4.82, 11.53, 3.53], [6.73, 9.72, 4.17], [4.81, 7.9, 4.74], [6.74, 12.16, 5.34], [4.82, 10.34, 5.95], [6.73, 8.5, 6.57], [4.8, 6.7, 7.16], [6.76, 10.95, 7.77], [4.84, 9.13, 8.38], [6.72, 7.3, 8.97], [4.83, 11.56, 9.54], [6.78, 9.72, 10.14], [4.77, 7.9, 10.85], [6.7, 6.18, 11.35], [5.05, 10.31, 11.92], [6.75, 8.5, 12.65], [4.94, 6.48, 13.19], [4.86, 9.66, 14.37], [6.71, 11.54, 14.94], [4.81, 7.29, 15.59], [6.73, 9.11, 16.14], [4.78, 10.93, 16.74], [6.72, 6.68, 17.34], [4.8, 8.5, 18.0], [6.72, 10.32, 18.57], [4.79, 6.07, 19.16], [6.72, 7.88, 19.79], [4.79, 9.73, 20.41], [6.72, 11.52, 20.98], [4.8, 7.28, 21.6], [6.72, 9.1, 22.22], [4.8, 10.94, 22.82], [6.72, 6.67, 23.39], [4.8, 8.48, 24.03], [6.73, 10.34, 24.66], [4.81, 12.14, 25.26], [2.63, -2.12, 12.64]]}, "run_times": ["search for forms and paths on the learned potential PET-MAD, 36 runs (107 to 177 atoms): 2 to 3,888 s each on 8 vCPUs (AMD EPYC, Intel Xeon).", "search for forms and paths on the learned potential PET-MAD, 3 runs (175 to 177 atoms): 137 to 11,070 s each on 16 vCPUs (AMD EPYC).", "force constants on the learned potential PET-MAD, from which DFT's optimiser starts, 37 runs (175 to 177 atoms): 46 to 297 s each on 8 vCPUs (AMD EPYC, Intel Xeon).", "r²SCAN relaxations of forms, paths and saddles in the DFT code, 43 runs (175 to 177 atoms): 16 to 220 s each on one H100.", "r²SCAN single point, with a search for lower electronic states, in the DFT code, 29 runs (107 to 177 atoms): 42 to 79 s each on one H100.", "PBEsol stresses of the perfect crystal, for its lattice, in the DFT code (1 atoms): 5 s on 16 vCPUs (AMD EPYC).", "PBEsol single point, with a search for lower electronic states, in the DFT code, 9 runs (175 to 177 atoms): 27 to 33 s each on one H100.", "RPBE stresses of the perfect crystal, for its lattice, in the DFT code (1 atoms): 5 s on 16 vCPUs (AMD EPYC).", "RPBE single point, with a search for lower electronic states, in the DFT code, 9 runs (175 to 177 atoms): 28 to 45 s each on one H100.", "r²SCAN single point, with a search for lower electronic states, in the DFT code, 2 runs (108 to 176 atoms): 49 to 62 s each on one H200.", "PBEsol single point, with a search for lower electronic states, in the DFT code (176 atoms): 26 s on one H200.", "RPBE single point, with a search for lower electronic states, in the DFT code (176 atoms): 26 s on one H200.", "r²SCAN relaxations of forms, paths and saddles in the DFT code, 6 runs (107 to 108 atoms): 319 to 1,277 s each on 8 vCPUs (AMD EPYC 9755, Intel Xeon).", "PBEsol single point, with a search for lower electronic states, in the DFT code, 4 runs (107 to 108 atoms): 190 to 259 s each on 8 vCPUs (AMD EPYC, AMD EPYC 9755).", "RPBE single point, with a search for lower electronic states, in the DFT code, 4 runs (107 to 108 atoms): 258 to 408 s each on 8 vCPUs (AMD EPYC, AMD EPYC 9755)."]}